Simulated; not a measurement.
{"formula": "MgCoBO4", "space_group": "Pnma", "property": "point defect", "of": {"defect": "O vacancy", "site": ["O", "4c", 0.0532, 0.25, 0.7426]}, "method": {"name": "DD-RSH-CAM supercell at one k-point, with the atoms held where r²SCAN left them after a search in PBEsol, and corrected for its size", "program": "VASP 6.6.1, with our DFT code for the band gap and the permittivities, and pydefect 0.10.1 for the correction", "known_error": "Seven anion vacancies' levels were 0.2 eV from measured ones on average."}, "notes": ["VASP then ran DD-RSH-CAM on three of the defect's structures and on the perfect cell, with the atoms held. Those are the states that were stable in r²SCAN or might become so, and the hybrid hasn't tested any other charge. The valence-band top is the perfect cell's highest level, moved by r²SCAN's step from its k-point to the true top, and the gap of 7.2 eV is DD-RSH-CAM's by our DFT code. DD-RSH-CAM's share of exact exchange falls from 100% at short range to 23% at long range, which is the inverse of the crystal's electronic permittivity, and is half way between at 0.3 Å. Where a band edge is made of d levels whose shell isn't full, DD-RSH-CAM's gap can be far too wide: by 1 to 3 eV in the monoxides from MnO to NiO (Liu et al., 2020, J. Phys.: Condens. Matter 32, 015502). In our tests it is 0.7 eV too wide in TiO₂, whose shell is empty, and in LiCoO₂, whose cobalt has no moment, it is 6.5 eV where HSE06 gives 4.2.", "The host's Co may turn high-spin beside a defect, which wasn't sought, so lower states may have been missed.", "The remaining notes are on the crystal's structure and ground state.", "The gap in r²SCAN is typically 20 to 30% too narrow, by our tests."], "caution": "Some of these results are doubtful; see the notes after them.", "values": {"stable_charges": null, "transition_levels": null}, "structure": {"cell": {"a": 9.837, "b": 5.682, "c": 4.319}, "sites": [["Mg", "4c", 0.2264, 0.25, 0.4898], ["Co", "4a", 0, 0, 0], ["B", "4c", 0.414, 0.25, 0.9151], ["O", "4c", 0.0532, 0.25, 0.7426], ["O", "4c", 0.4173, 0.25, 0.2526], ["O", "8d", 0.1501, 0.5398, 0.2782]], "relaxed_in": "r²SCAN", "starting_structure": "a guess, made by putting other elements into another crystal's structure, and relaxing or resizing it with learned potentials"}, "ground_state": {"method": "r²SCAN", "program": "our DFT code", "energy_above_hull_meV_per_atom": 0, "magnetic_order": "none"}, "notes_on_the_results": {"notes": ["Charges from +2 to 0 were calculated, in a supercell of 112 atoms whose images lie 10.3 Å apart. There, at one mean-value k-point, away from Γ, VASP relaxed six defect structures with PBEsol, and then, with r²SCAN, the best at each charge that the defect held. A relaxation stops, often at its first step in the second functional, once it is predicted to gain under 4 meV more in the first or 8 meV in the second, and that gain is counted. One that runs out of steps may have up to 50 meV left. The size correction (after Kumagai and Oba) uses a static permittivity of 6.6 to 9.0 by axis. Of three sites it is on the one that is lowest at a charge of +2, by 0.29 and 0.86 eV in PBEsol. Its other charges were started only there, and on another site its levels may differ.", "Its levels in DD-RSH-CAM aren't settled, since not every run finished soundly.", "Counting from the valence-band top, the study from r²SCAN's energies, in HSE06's gap of 4.4 eV, has (+2/+1) at 0.94 eV; (+1/0) at 2.54 eV. That puts (+2/+1) 3.47 eV and (+1/0) 1.86 eV below HSE06's conduction-band bottom.", "These further numbers aren't settled. By DD-RSH-CAM's own states, at +2 and 0, (+2/0) lies 3.14 eV above the valence-band top."]}, "run_times": {"this_property": ["Our DFT code, r²SCAN DFPT permittivity and Born charges with their ground state (28 atoms, 60 k-points, further k-points of its own for the field's response): 30 s on 16 vCPUs (Intel Xeon).", "Our DFT code, RPA@r²SCAN dielectric matrix at one q-point with its ground state (28 atoms, 4 k-points, 1,007 empty bands, 150 eV screening cutoff): 44 s on 16 vCPUs (Intel Xeon).", "Our DFT code, DD-RSH-CAM single point (28 atoms, 48 k-points): 2.1 min on 16 vCPUs (Intel Xeon).", "Our DFT code, DD-RSH-CAM's screened stand-in single point with band energies (28 atoms, 48 k-points, bands at 2 k-points): 2.0 min on 16 vCPUs (Intel Xeon).", "Our DFT code, r²SCAN single point (28 atoms, 40 k-points): 10 s on 4 vCPUs (Intel Xeon).", "Our DFT code, HSE06 single point with band energies (28 atoms, 48 k-points, bands at 2 k-points): 2.0 min on 16 vCPUs (Intel Xeon).", "Our DFT code, r²SCAN single point with band energies (28 atoms, 105 k-points, bands at 4 k-points): 15 s on 4 vCPUs (Intel Xeon).", "Our DFT code, r²SCAN DFPT Γ-point phonons, permittivity and Born charges with their ground state (28 atoms, 60 k-points, further k-points of its own for the field's response): 1.7 min on 16 vCPUs (Intel Xeon).", "pydefect, finite-size charge corrections, 8 runs: 2 to 3 s each on 4 vCPUs, summing to 18 s.", "Its runs, timed or not, include those on the perfect crystal, and the semilocal search for the defect's structures."]}}